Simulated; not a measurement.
{"formula": "Bi2MnSnO6", "space_group": "R3", "property": "magnetic ground state among collinear orders", "method": {"name": "r²SCAN+U (U = 1.7 eV on Mn)", "program": "dft", "known_error": "On oxides and halides with a U in our tests, it told rightly whether a magnet has a net moment or is an antiferromagnet in 158 of 184, missed measured ordered moments by 0.3 μB on average, and gave an order to 10 of 11 that really have none. Its competing phases and elements may have used one too. Put on one zero, their energies agreed within 0.13 meV per atom in nine of ten, but about one magnetic run in fifty ended in another state."}, "notes": ["The moments are spins alone, and a site's is that within a sphere whose radius is about 0.4 of its atom's shortest bond.", "The values with spin–orbit coupling rest on a further run, with no atom moved and the spins started along c. All the others leave it out.", "In our tests on oxides, the gap in r²SCAN with a U missed measured ones by 0.5 eV on average, and was about as often too wide as too narrow.", "With spin–orbit coupling a gap in r²SCAN+U is usually too narrow, so it needn't be nearer the real one than the gap without."], "caution": "Some of these results are doubtful; see the notes after them.", "structure": {"cell": {"a": 5.786, "c": 14.419}, "sites": [["Bi", "3a", 0, 0, 0], ["Bi", "3a", 0, 0, 0.4983], ["Mn", "3a", 0, 0, 0.2215], ["Sn", "3a", 0, 0, 0.7122], ["O", "9b", 0.095, 0.3506, 0.7767], ["O", "9b", 0.0969, 0.7238, 0.2787]], "relaxed_in": "r²SCAN+U (U = 1.7 eV on Mn)", "starting_structure": "a calculated one from the Alexandria database"}, "values": {"magnetic_order": "antiferromagnetic", "kind_of_order_is_decided_in_this_method": true, "net_moment_μB_per_formula_unit": 0.0, "site_moments_μB": {"Mn": [4.18, -4.18]}, "with_spin_orbit": {"sizes_of_spin_moments_μB": {"Mn": 4.17}}, "without_it_on_the_same_k_points": {"sizes_of_spin_moments_μB": {"Mn": 4.18}}, "list_of_orders": [{"order": "the ground state's order (spins opposed in 2/3 of the Mn–Mn pairs at 5.79 Å and 2/3 at 5.85 Å)", "energy_meV_per_magnetic_atom": -4.8}, {"order": "spins opposed in 2/3 of the Mn–Mn pairs at 5.79 Å and 1/3 at 5.85 Å", "energy_meV_per_magnetic_atom": -3.6}, {"order": "spins opposed in none of the Mn–Mn pairs at 5.79 Å and all at 5.85 Å", "energy_meV_per_magnetic_atom": -2.9}, {"order": "parallel spins", "energy_meV_per_magnetic_atom": 0}]}, "ground_state": {"method": "r²SCAN+U", "program": "dft", "energy_above_hull_meV_per_atom": 38}, "notes_on_the_results": {"notes": ["By their coarse meshes of k-points, the list's energies can be several meV off.", "Spins are opposed in 2/3 of the Mn–Mn pairs at 5.79 Å and in 2/3 at 5.85 Å. The spins form alternating (012) layers, 4.1 Å apart.", "This is the lowest state found from four collinear starts. The list's distances and energies, per Mn, are from rougher runs with fewer k-points, on the structure relaxed from parallel spins. With the full k-points, and relaxed only where that promised a gain, this state lies 4.8 meV per Mn below parallel spins. Relaxing this order promised next to no gain, so its structure is the one to which the parallel start relaxed."]}}